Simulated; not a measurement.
{"formula": "BiIn3Te2", "space_group": "I4/mmm", "property": "Bader charges", "method": {"name": "r²SCAN+rVV10, with Bader's analysis of the density", "program": "our DFT code", "known_error": "In our tests on over 100 crystals, our DFT code's and VASP's mean charges of an element differed by 0.01 e in the median, and by about 0.3 e at most, in perchlorates, where our DFT code's match a calculation with all the electrons."}, "notes": ["Sites are numbered by element in the order of the structure's list, and are given only where an element's atoms differ by 0.05 e or more.", "A Bader charge is not an oxidation state: in a salt it's usually smaller, and in an alloy it also counts how the atoms share the space.", "Our own script averages the atoms' charges, and gives any maximum of the density on a bond between two like atoms of a non-metal or metalloid to those atoms.", "Electrons between the atoms, as in an electride, count as an atom's unless the density has a maximum there.", "The values leave out spin–orbit coupling."], "values": {"mean_charges_e": {"Bi": -0.34, "In": 0.58, "Te": -0.7}, "charges_of_unlike_sites_e": {"In1": 0.44, "In2": 0.64}, "mean_basin_volumes_Å3": {"Bi": 35.1, "In": 23.6, "Te": 36.4}}, "structure": {"cell": {"a": 4.398, "c": 18.487}, "sites": [["Bi", "2a", 0, 0, 0], ["In", "2b", 0, 0, 0.5], ["In", "4e", 0, 0, 0.1661], ["Te", "4e", 0, 0, 0.3294]], "relaxed_in": "r²SCAN+rVV10", "starting_structure": "a calculated one from the Alexandria database"}, "ground_state": {"method": "r²SCAN+rVV10", "program": "our DFT code", "energy_above_hull_meV_per_atom": 30, "magnetic_order": "none"}, "run_times": {"this_property": ["Our DFT code, r²SCAN+rVV10 single point with Bader charges (6 atoms, 512 k-points): 19 s on 4 vCPUs (AMD EPYC)."]}}